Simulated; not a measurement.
{"formula": "CdCr2Se4", "space_group": "Fd-3m", "property": "the electronic and static permittivities, Born charges and optical vibrations at Γ", "method": {"name": "the dielectric response, starting from the crystal as relaxed in HSEsol", "program": "our DFT code", "run_in": "HSEsol", "as_run": ["Our DFT code calculated the response to a field and the vibrations at Γ by perturbation theory in HSEsol, for the relaxed crystal, in its magnetic order. The force constants come from a coarser k-mesh than usual, on which soft polar vibrations come out too soft."], "by_quantity": ["birefringence: HSEsol, of the electrons alone, at long wavelengths; in size", "refractive index: HSEsol, of the electrons alone, at long wavelengths"], "in_general": "Perturbation theory gives the electronic permittivity and, except in most magnets, the Born charges. Where it can't take the ground state's functional, another stands in. Harmonic vibrations give the ions' part. Against measurements, r²SCAN's electronic permittivity was typically 5% off (HSE06's 2%), at worst 31% high or 66% low, and the top frequency 3%. Across 120 crystals, r²SCAN's static permittivity was typically 4% off below 20, and 21% above. Our DFT code gives the electrons' response and force constants. A repeat uses VASP. Our own scripts take slopes where runs give only forces or Berry phases, impose symmetry and sum rules, find the modes, and apply Gonze and Lee's formulas."}, "caution": "Some of these results are doubtful; see the notes after them.", "structure": {"origin_choice": 2, "cell": {"a": 10.693}, "sites": [["Cd", "8a", 0.125, 0.125, 0.125], ["Cr", "16d", 0.5, 0.5, 0.5], ["Se", "32e", 0.2648, 0.2648, 0.2648]], "relaxed_in": "HSEsol", "starting_structure": "a measured one from the Crystallography Open Database"}, "values": {"electronic_permittivity": 8.95, "static_permittivity": 11.1, "refractive_index": 2.991, "birefringence": 0, "lowest_optical_vibration_at_Γ_in_cm⁻¹": 83, "highest_vibration_at_Γ_without_the_longitudinal_shift_in_cm⁻¹": 306, "highest_vibration_at_Γ_with_the_longitudinal_shift_in_cm⁻¹": 306}, "notes_on_the_results": {"notes": ["Our DFT code calculated the response to a field and the vibrations at Γ by perturbation theory in HSEsol, for the relaxed crystal, in its magnetic order. The force constants come from a coarser k-mesh than usual, on which soft polar vibrations come out too soft.", "Electronic permittivity ε∞, with the ions held: 8.95. Well below the gap and above the vibrations, the mean gives a refractive index of 2.991.", "Born charges in e, as means over directions: Cd +2.25, Cr +1.92 (principal values +1.14, +1.14 and +3.50), Se −1.52.", "Static permittivity, with the ions free and the cell held: 11.1. Of the 2.16 that the ions add to the mean, 1.23 comes from the vibration at 276 cm⁻¹ (kinetic energy 77% Cr and 23% Se), 0.60 from that at 83 cm⁻¹ (48% Cd, 40% Se and 12% Cr) and 0.26 from that at 191 cm⁻¹ (54% Se, 30% Cd and 16% Cr). The polar vibrations' mean frequency, weighted by what each adds and taken over inverse squares, is 139 cm⁻¹.", "Optical vibrations at Γ, without the longitudinal shift, in cm⁻¹: 83* (×3), 87 (×3), 90 (×3), 146 (×3), 146 (×2), 157 (×2), 171 (×3), 191* (×3), 218, 220 (×3), 238, 245 (×2), 256 (×3), 276* (×3), 300* (×3), 306. Those marked * are infrared-active. The lowest one's kinetic energy is 48% Cd, 40% Se and 12% Cr, and the highest one's 91% Cr. With the field that a long polar wave brings, the polar vibrations reach 304 cm⁻¹ at most, so the highest frequency is still the 306 of one that isn't polar."]}, "run_times": {"this_calculation": ["Our DFT code, HSEsol DFPT Γ-point phonons with their ground state (14 atoms, 16 k-points, spin-polarised): 12 min on 32 vCPUs (AMD EPYC).", "Our DFT code, HSEsol single point (14 atoms, 3×3×3 k-mesh, spin-polarised): 2.1 min on 16 vCPUs (AMD EPYC).", "Our DFT code, HSEsol DFPT permittivity and Born charges with their ground state (14 atoms, 3×3×3 k-mesh, 6×6×6 k-mesh for the field's response in a reduced basis, 2×2×2 k-mesh for the exact exchange in that response, spin-polarised): 11 min on 32 vCPUs (AMD EPYC).", "Together these used 12 vCPU-hours."]}}